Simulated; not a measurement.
{"series": "the reactions of one bond (at Al124–O217, one of the stack's own Al–O bonds) in a stack of amorphous Al₂O₃ on SnO(001), by the reagent", "what_changes": "the reagent", "about": "These values are gathered from the members' own records, and the series may have further members that aren't given here. A pair of members is compared in the methods that have both. The methods disagree on it if two put it in opposite orders, each by more than any stated margin, and it's otherwise too close to tell if one is within that margin. Signs are counted likewise. A percentage is null where the mean size is within the margin. Agreement between methods doesn't show that they're right.", "quantities": [{"quantity": "the barrier from the start, in eV", "methods_and_checks": ["Plane-wave PAW DFT, with waves that fade out about a cutoff of 510 eV and end at 561, the one k-point (¼, ¼, ¼) and 0.01 eV of Gaussian smearing. A learned potential proposed each route, and r²SCAN and HSE06 each relaxed its ends and its elastic band, unless a member's note says otherwise. The other hybrids are single points on HSE06's path, and the other functionals on r²SCAN's. Each member has its own lowest route, so the partner atoms can differ, as well as what the series changes. A route has a start and an end. Each is this route's own local minimum, with the reactants or the products side by side, and their lowest form can lie well under it. In this stack r²SCAN has rVV10 and HSE06 has D3(BJ), and the others have no dispersion. Against 10 measured activation energies of H₂'s reaction with dangling bonds and of the H's loss, with zero-point terms, HSE06 was 0.35 eV off on average (16% of their size). That missed our marks, but beat predicting no change between like cases. The others' mean misses were: HISS 0.36 eV (17%), r²SCAN 0.39 eV (18%). At the Si and Ge of a channel, its barriers counted from H₂ in the gas were on average 0.33 eV too low (21%), and its energies to free an H atom 0.48 eV too high (18%). Some of the measured barriers count from H₂ dissolved in the oxide, which could move that first error by 0.1 eV (6%) either way. Those are all in Si, SiGe, SiC or SiO₂, and no other material's, passivant's or step's energy was checked."], "members": [{"member": "HF", "note": "The step is Al–O + HF → Al–F + H–O. The two functionals' paths differ, so only the values on HSE06's, whose climbed top is the lower, are given here. In HSE06 and r²SCAN the step between the relaxed ends differs from its name, as O199–H223 also breaks. In HSE06 and r²SCAN the program warned that an end may lie above its minimum, which would make the barrier from it too low. In HSE06 and r²SCAN an atom over 5 Å away moves by over 0.4 Å between the ends, so the energies may include a change in the stack itself. In HSE06 the path passes a well of at least 0.86 eV, so it is more than one step, and only one of its tops was climbed. In HSE06 the path dips at least 0.86 eV under its start on that side of the top, so the barrier from that dip is higher. In r²SCAN the path passes a well of at least 0.82 eV, so it is more than one step, and only one of its tops was climbed. In r²SCAN the path dips at least 0.82 eV under its start on that side of the top, so the barrier from that dip is higher. The two paths differ in whether Sn42–Al124 changes, so some of the functionals' spread may come from that. HSE06's band came to another top than r²SCAN's, with an atom over 0.7 Å away. So their barriers differ by the route as well as by the functional, and the top's vibrations aren't those of HSE06's.", "HSE06": 0.11, "HISS": 0.14}, {"member": "H₂", "note": "The step is Al–O + H₂ → Al–H + H–O. In HSE06 and r²SCAN the program warned that an end may lie above its minimum, which would make the barrier from it too low. In HSE06 and r²SCAN an atom over 5 Å away moves by over 0.4 Å between the ends, so the energies may include a change in the stack itself. In r²SCAN another route's end, with the products placed otherwise, lies 0.09 eV under this one's, so the barrier from there is that much higher.", "HSE06": 0.35, "HISS": 0.38, "r²SCAN": 0.31, "RPBE": 0.16}, {"member": "H₂O", "note": "The step is Al–O + H₂O → Al–OH + H–O. In HSE06 and r²SCAN an atom over 5 Å away moves by over 0.4 Å between the ends, so the energies may include a change in the stack itself.", "HSE06": 0.27, "HISS": 0.32, "r²SCAN": 0.28, "RPBE": 0.33}], "agreement": {"margin": 0.05, "all methods": {"on_each_member's_sign": {"agree": 3, "disagree": 0}, "on_each_pair's_order": {"agree": 2, "disagree": 1}}, "HISS against HSE06": {"on_each_member's_sign": {"agree": 3, "disagree": 0}, "on_each_pair's_order": {"agree": 3, "disagree": 0}, "mean_difference": 0.0367, "mean_absolute_difference_as_percent_of_the_mean_size": 15.1, "mean_absolute_difference_in_changes_between_members_as_percent_of_their_mean_size": 8.3}, "r²SCAN against HSE06": {"on_each_member's_sign": {"agree": 2, "disagree": 0}, "on_each_pair's_order": {"agree": 0, "disagree": 0, "too_close_to_tell": 1}, "mean_difference": -0.015, "mean_absolute_difference_as_percent_of_the_mean_size": 8.1, "mean_absolute_difference_in_changes_between_members_as_percent_of_their_mean_size": 62.5}, "RPBE against HSE06": {"on_each_member's_sign": {"agree": 2, "disagree": 0}, "on_each_pair's_order": {"agree": 0, "disagree": 1}, "mean_difference": -0.065, "mean_absolute_difference_as_percent_of_the_mean_size": 40.3, "mean_absolute_difference_in_changes_between_members_as_percent_of_their_mean_size": 312.5}}}, {"quantity": "the reverse barrier, in eV", "methods_and_checks": ["Plane-wave PAW DFT, with waves that fade out about a cutoff of 510 eV and end at 561, the one k-point (¼, ¼, ¼) and 0.01 eV of Gaussian smearing. A learned potential proposed each route, and r²SCAN and HSE06 each relaxed its ends and its elastic band, unless a member's note says otherwise. The other hybrids are single points on HSE06's path, and the other functionals on r²SCAN's. Each member has its own lowest route, so the partner atoms can differ, as well as what the series changes. A route has a start and an end. Each is this route's own local minimum, with the reactants or the products side by side, and their lowest form can lie well under it. In this stack r²SCAN has rVV10 and HSE06 has D3(BJ), and the others have no dispersion. Against 10 measured activation energies of H₂'s reaction with dangling bonds and of the H's loss, with zero-point terms, HSE06 was 0.35 eV off on average (16% of their size). That missed our marks, but beat predicting no change between like cases. The others' mean misses were: HISS 0.36 eV (17%), r²SCAN 0.39 eV (18%). At the Si and Ge of a channel, its barriers counted from H₂ in the gas were on average 0.33 eV too low (21%), and its energies to free an H atom 0.48 eV too high (18%). Some of the measured barriers count from H₂ dissolved in the oxide, which could move that first error by 0.1 eV (6%) either way. Those are all in Si, SiGe, SiC or SiO₂, and no other material's, passivant's or step's energy was checked."], "members": [{"member": "HF", "note": "The step is Al–O + HF → Al–F + H–O. The two functionals' paths differ, so only the values on HSE06's, whose climbed top is the lower, are given here. In HSE06 and r²SCAN the step between the relaxed ends differs from its name, as O199–H223 also breaks. In HSE06 and r²SCAN the program warned that an end may lie above its minimum, which would make the barrier from it too low. In HSE06 and r²SCAN an atom over 5 Å away moves by over 0.4 Å between the ends, so the energies may include a change in the stack itself. In HSE06 the path passes a well of at least 0.86 eV, so it is more than one step, and only one of its tops was climbed. In HSE06 the path dips at least 0.86 eV under its start on that side of the top, so the barrier from that dip is higher. In r²SCAN the path passes a well of at least 0.82 eV, so it is more than one step, and only one of its tops was climbed. In r²SCAN the path dips at least 0.82 eV under its start on that side of the top, so the barrier from that dip is higher. The two paths differ in whether Sn42–Al124 changes, so some of the functionals' spread may come from that. HSE06's band came to another top than r²SCAN's, with an atom over 0.7 Å away. So their barriers differ by the route as well as by the functional, and the top's vibrations aren't those of HSE06's.", "HSE06": 1.16, "HISS": 1.15}, {"member": "H₂", "note": "The step is Al–O + H₂ → Al–H + H–O. In HSE06 and r²SCAN the program warned that an end may lie above its minimum, which would make the barrier from it too low. In HSE06 and r²SCAN an atom over 5 Å away moves by over 0.4 Å between the ends, so the energies may include a change in the stack itself. In r²SCAN another route's end, with the products placed otherwise, lies 0.09 eV under this one's, so the barrier from there is that much higher.", "HSE06": 0.39, "HISS": 0.37, "r²SCAN": 0.29, "RPBE": 0.0}, {"member": "H₂O", "note": "The step is Al–O + H₂O → Al–OH + H–O. In HSE06 and r²SCAN an atom over 5 Å away moves by over 0.4 Å between the ends, so the energies may include a change in the stack itself.", "HSE06": 1.44, "HISS": 1.37, "r²SCAN": 1.17, "RPBE": 0.35}], "agreement": {"margin": 0.05, "all methods": {"on_each_member's_sign": {"agree": 2, "disagree": 0, "too_close_to_tell": 1}, "on_each_pair's_order": {"agree": 3, "disagree": 0}}, "HISS against HSE06": {"on_each_member's_sign": {"agree": 3, "disagree": 0}, "on_each_pair's_order": {"agree": 3, "disagree": 0}, "mean_difference": -0.0333, "mean_absolute_difference_as_percent_of_the_mean_size": 3.3, "mean_absolute_difference_in_changes_between_members_as_percent_of_their_mean_size": 5.7}, "r²SCAN against HSE06": {"on_each_member's_sign": {"agree": 2, "disagree": 0}, "on_each_pair's_order": {"agree": 1, "disagree": 0}, "mean_difference": -0.185, "mean_absolute_difference_as_percent_of_the_mean_size": 20.2, "mean_absolute_difference_in_changes_between_members_as_percent_of_their_mean_size": 16.2}, "RPBE against HSE06": {"on_each_member's_sign": {"agree": 1, "disagree": 0, "too_close_to_tell": 1}, "on_each_pair's_order": {"agree": 1, "disagree": 0}, "mean_difference": -0.74, "mean_absolute_difference_as_percent_of_the_mean_size": 80.9, "mean_absolute_difference_in_changes_between_members_as_percent_of_their_mean_size": 66.7}}}, {"quantity": "the reaction energy, in eV", "methods_and_checks": ["Plane-wave PAW DFT, with waves that fade out about a cutoff of 510 eV and end at 561, the one k-point (¼, ¼, ¼) and 0.01 eV of Gaussian smearing. A learned potential proposed each route, and r²SCAN and HSE06 each relaxed its ends and its elastic band, unless a member's note says otherwise. The other hybrids are single points on HSE06's path, and the other functionals on r²SCAN's. Each member has its own lowest route, so the partner atoms can differ, as well as what the series changes. A route has a start and an end. Each is this route's own local minimum, with the reactants or the products side by side, and their lowest form can lie well under it. In this stack r²SCAN has rVV10 and HSE06 has D3(BJ), and the others have no dispersion. Against 10 measured activation energies of H₂'s reaction with dangling bonds and of the H's loss, with zero-point terms, HSE06 was 0.35 eV off on average (16% of their size). That missed our marks, but beat predicting no change between like cases. The others' mean misses were: HISS 0.36 eV (17%), r²SCAN 0.39 eV (18%). At the Si and Ge of a channel, its barriers counted from H₂ in the gas were on average 0.33 eV too low (21%), and its energies to free an H atom 0.48 eV too high (18%). Some of the measured barriers count from H₂ dissolved in the oxide, which could move that first error by 0.1 eV (6%) either way. Those are all in Si, SiGe, SiC or SiO₂, and no other material's, passivant's or step's energy was checked."], "members": [{"member": "HF", "note": "The step is Al–O + HF → Al–F + H–O. In HSE06 and r²SCAN the step between the relaxed ends differs from its name, as O199–H223 also breaks. In HSE06 and r²SCAN the program warned that an end may lie above its minimum, which would make the barrier from it too low. In HSE06 and r²SCAN an atom over 5 Å away moves by over 0.4 Å between the ends, so the energies may include a change in the stack itself. In HSE06 the path passes a well of at least 0.86 eV, so it is more than one step, and only one of its tops was climbed. In HSE06 the path dips at least 0.86 eV under its start on that side of the top, so the barrier from that dip is higher. In r²SCAN the path passes a well of at least 0.82 eV, so it is more than one step, and only one of its tops was climbed. In r²SCAN the path dips at least 0.82 eV under its start on that side of the top, so the barrier from that dip is higher. The two paths differ in whether Sn42–Al124 changes, so some of the functionals' spread may come from that. HSE06's band came to another top than r²SCAN's, with an atom over 0.7 Å away. So their barriers differ by the route as well as by the functional, and the top's vibrations aren't those of HSE06's.", "HSE06": -1.05, "HISS": -1.01, "r²SCAN": -0.91, "RPBE": -0.55}, {"member": "H₂", "note": "The step is Al–O + H₂ → Al–H + H–O. In HSE06 and r²SCAN the program warned that an end may lie above its minimum, which would make the barrier from it too low. In HSE06 and r²SCAN an atom over 5 Å away moves by over 0.4 Å between the ends, so the energies may include a change in the stack itself. In r²SCAN another route's end, with the products placed otherwise, lies 0.09 eV under this one's, so the barrier from there is that much higher.", "HSE06": -0.03, "HISS": 0.01, "r²SCAN": 0.02, "RPBE": 0.16}, {"member": "H₂O", "note": "The step is Al–O + H₂O → Al–OH + H–O. In HSE06 and r²SCAN an atom over 5 Å away moves by over 0.4 Å between the ends, so the energies may include a change in the stack itself.", "HSE06": -1.16, "HISS": -1.06, "r²SCAN": -0.89, "RPBE": -0.01}], "agreement": {"margin": 0.05, "all methods": {"on_each_member's_sign": {"agree": 1, "disagree": 0, "too_close_to_tell": 2}, "on_each_pair's_order": {"agree": 2, "disagree": 1}}, "HISS against HSE06": {"on_each_member's_sign": {"agree": 2, "disagree": 0, "too_close_to_tell": 1}, "on_each_pair's_order": {"agree": 2, "disagree": 0, "too_close_to_tell": 1}, "mean_difference": 0.06, "mean_absolute_difference_as_percent_of_the_mean_size": 8.0, "mean_absolute_difference_in_changes_between_members_as_percent_of_their_mean_size": 5.3}, "r²SCAN against HSE06": {"on_each_member's_sign": {"agree": 2, "disagree": 0, "too_close_to_tell": 1}, "on_each_pair's_order": {"agree": 2, "disagree": 0, "too_close_to_tell": 1}, "mean_difference": 0.153, "mean_absolute_difference_as_percent_of_the_mean_size": 20.5, "mean_absolute_difference_in_changes_between_members_as_percent_of_their_mean_size": 19.5}, "RPBE against HSE06": {"on_each_member's_sign": {"agree": 1, "disagree": 0, "too_close_to_tell": 2}, "on_each_pair's_order": {"agree": 2, "disagree": 1}, "mean_difference": 0.613, "mean_absolute_difference_as_percent_of_the_mean_size": 82.1, "mean_absolute_difference_in_changes_between_members_as_percent_of_their_mean_size": 85.0}}}, {"quantity": "the top's height over the separated reactants, with the site neutral, any molecule in the gas and any carrier at the band edge of SnO, in eV", "methods_and_checks": ["Plane-wave PAW DFT, with waves that fade out about a cutoff of 510 eV and end at 561, the one k-point (¼, ¼, ¼) and 0.01 eV of Gaussian smearing. A learned potential proposed each route, and r²SCAN and HSE06 each relaxed its ends and its elastic band, unless a member's note says otherwise. The other hybrids are single points on HSE06's path, and the other functionals on r²SCAN's. Each member has its own lowest route, so the partner atoms can differ, as well as what the series changes. A route has a start and an end. Each is this route's own local minimum, with the reactants or the products side by side, and their lowest form can lie well under it. In this stack r²SCAN has rVV10 and HSE06 has D3(BJ), and the others have no dispersion. Against 10 measured activation energies of H₂'s reaction with dangling bonds and of the H's loss, with zero-point terms, HSE06 was 0.35 eV off on average (16% of their size). That missed our marks, but beat predicting no change between like cases. The others' mean misses were: HISS 0.36 eV (17%), r²SCAN 0.39 eV (18%). At the Si and Ge of a channel, its barriers counted from H₂ in the gas were on average 0.33 eV too low (21%), and its energies to free an H atom 0.48 eV too high (18%). Some of the measured barriers count from H₂ dissolved in the oxide, which could move that first error by 0.1 eV (6%) either way. Those are all in Si, SiGe, SiC or SiO₂, and no other material's, passivant's or step's energy was checked."], "members": [{"member": "HF", "note": "The step is Al–O + HF → Al–F + H–O. The two functionals' paths differ, so only the values on HSE06's, whose climbed top is the lower, are given here. In HSE06 and r²SCAN the step between the relaxed ends differs from its name, as O199–H223 also breaks. In HSE06 and r²SCAN the program warned that an end may lie above its minimum, which would make the barrier from it too low. In HSE06 and r²SCAN an atom over 5 Å away moves by over 0.4 Å between the ends, so the energies may include a change in the stack itself. In HSE06 the path passes a well of at least 0.86 eV, so it is more than one step, and only one of its tops was climbed. In HSE06 the path dips at least 0.86 eV under its start on that side of the top, so the barrier from that dip is higher. In r²SCAN the path passes a well of at least 0.82 eV, so it is more than one step, and only one of its tops was climbed. In r²SCAN the path dips at least 0.82 eV under its start on that side of the top, so the barrier from that dip is higher. The two paths differ in whether Sn42–Al124 changes, so some of the functionals' spread may come from that. HSE06's band came to another top than r²SCAN's, with an atom over 0.7 Å away. So their barriers differ by the route as well as by the functional, and the top's vibrations aren't those of HSE06's.", "HSE06": 0.14, "HISS": 0.39}, {"member": "H₂", "note": "The step is Al–O + H₂ → Al–H + H–O. In HSE06 and r²SCAN the program warned that an end may lie above its minimum, which would make the barrier from it too low. In HSE06 and r²SCAN an atom over 5 Å away moves by over 0.4 Å between the ends, so the energies may include a change in the stack itself. In r²SCAN another route's end, with the products placed otherwise, lies 0.09 eV under this one's, so the barrier from there is that much higher.", "HSE06": 1.15, "HISS": 1.4, "r²SCAN": 1.21, "RPBE": 1.82}, {"member": "H₂O", "note": "The step is Al–O + H₂O → Al–OH + H–O. In HSE06 and r²SCAN an atom over 5 Å away moves by over 0.4 Å between the ends, so the energies may include a change in the stack itself.", "HSE06": 1.06, "HISS": 1.43, "r²SCAN": 1.04, "RPBE": 2.06}], "agreement": {"margin": 0.05, "all methods": {"on_each_member's_sign": {"agree": 3, "disagree": 0}, "on_each_pair's_order": {"agree": 2, "disagree": 1}}, "HISS against HSE06": {"on_each_member's_sign": {"agree": 3, "disagree": 0}, "on_each_pair's_order": {"agree": 2, "disagree": 0, "too_close_to_tell": 1}, "mean_difference": 0.29, "mean_absolute_difference_as_percent_of_the_mean_size": 37.0, "mean_absolute_difference_in_changes_between_members_as_percent_of_their_mean_size": 11.9}, "r²SCAN against HSE06": {"on_each_member's_sign": {"agree": 2, "disagree": 0}, "on_each_pair's_order": {"agree": 1, "disagree": 0}, "mean_difference": 0.02, "mean_absolute_difference_as_percent_of_the_mean_size": 3.6, "mean_absolute_difference_in_changes_between_members_as_percent_of_their_mean_size": 88.9}, "RPBE against HSE06": {"on_each_member's_sign": {"agree": 2, "disagree": 0}, "on_each_pair's_order": {"agree": 0, "disagree": 1}, "mean_difference": 0.835, "mean_absolute_difference_as_percent_of_the_mean_size": 75.6, "mean_absolute_difference_in_changes_between_members_as_percent_of_their_mean_size": 366.7}}}]}